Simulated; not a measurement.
{"formula": "Ca5Cd3", "space_group": "P4/mmm", "property": "electric field gradients and quadrupole couplings", "method": {"name": "r²SCAN", "program": "dft", "known_error": "In our tests on 74 crystals, 83 quadrupole couplings of various elements lay typically 10% from the measured ones, and within 25% four times in five, though small ones can be far off."}, "notes": ["The gradients are for atoms at rest. Vzz is the tensor's principal value of largest size. A coupling is the size of eQVzz/h, for the isotope's tabulated quadrupole moment Q (Stone, IAEA, INDC(NDS)-0833, 2021). A site's number counts its element's sites in the structure's order."], "values": {"sites": {"Ca1": {"Vzz_1e21_V_per_m2": 0.18, "asymmetry": 0.0, "Vzz_axis": "along c", "isotope": "43Ca", "quadrupole_coupling_size_MHz": 0.181, "highest_NQR_line_MHz": 0.039}, "Ca2": {"Vzz_1e21_V_per_m2": 0.25, "asymmetry": 0.0, "Vzz_axis": "along c", "isotope": "43Ca", "quadrupole_coupling_size_MHz": 0.249, "highest_NQR_line_MHz": 0.053}, "Ca3": {"Vzz_1e21_V_per_m2": 0.05, "asymmetry": 0.0, "Vzz_axis": "along c", "isotope": "43Ca", "quadrupole_coupling_size_MHz": 0.046, "highest_NQR_line_MHz": 0.01}, "Cd1": {"Vzz_1e21_V_per_m2": -0.88, "asymmetry": 0.0}, "Cd2": {"Vzz_1e21_V_per_m2": null}}}, "structure": {"cell": {"a": 3.846, "c": 17.116}, "sites": [["Ca", "1a", 0, 0, 0], ["Ca", "2g", 0, 0, 0.2184], ["Ca", "2h", 0.5, 0.5, 0.3909], ["Cd", "1b", 0, 0, 0.5], ["Cd", "2h", 0.5, 0.5, 0.1119]], "relaxed_in": "r²SCAN", "starting_structure": "a calculated one from the Alexandria database"}, "ground_state": {"method": "r²SCAN", "program": "dft", "energy_above_hull_meV_per_atom": 3, "magnetic_order": "none"}, "notes_on_the_results": {"notes": ["In 10²¹ V/m², Vzz comes out as −0.03 (asymmetry 0.00) at Cd2. That isn't given as a value, since it changes much with the k-points.", "At Ca1, a coarser mesh of k-points changes the gradient by 19%.", "At Ca3, a coarser mesh of k-points changes the gradient by 40%.", "At Cd1, a coarser mesh of k-points may change the gradient by up to a quarter, or by 0.04 × 10²¹ V/m² where it is small."]}, "run_times": {"this_property": ["r²SCAN single point with electric field gradients (8 atoms, 1,536 k-points): 10 s on 16 vCPUs (Intel Xeon).", "r²SCAN single point with electric field gradients (8 atoms, 864 k-points): 17 s on 4 vCPUs (Intel Xeon).", "Together these used 3.8 vCPU-minutes."]}}